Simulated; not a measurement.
{"formula": "Sr2CuGaO3S", "space_group": "P4/nmm", "property": "point defect", "of": {"defect": "Mg on Cu's site"}, "method": {"name": "HSE06 supercell at one k-point, with the atoms held where r²SCAN left them after a search in PBEsol, and corrected for its size", "program": "VASP 6.6.1, with our DFT code for the band gap and the permittivities, and pydefect 0.10.1 for the correction"}, "notes": ["Charges from +1 to −1 were calculated, in a supercell of 128 atoms whose images lie 10.9 Å apart. There, at one mean-value k-point, away from Γ, VASP relaxed ten defect structures with PBEsol, and then, with r²SCAN, the best at each charge that the defect held. A relaxation stops, often at its first step in the second functional, once it is predicted to gain under 4 meV more in the first or 8 meV in the second, and that gain is counted. One that runs out of steps may have up to 50 meV left. The size correction (after Kumagai and Oba) uses a static permittivity of 13.2 to 16.0 by axis.", "Only the nearest neighbours are listed, so longer bonds may be left out.", "A shallow level's depth isn't the hybrid's own, since the model takes its mass and permittivity from the study in r²SCAN.", "The remaining notes are on the crystal's structure and ground state.", "r²SCAN puts Cu's and Ag's filled d levels too high, so such a compound's gap is typically 0.8 to 1.5 eV too narrow, and can close."], "caution": "Some of these results are doubtful; see the notes after them.", "values": {"host_band_gap_eV": 2.06, "stable_charges": [1, 0], "transition_levels": [{"charges": "+1/0", "above_valence_band_eV": 2.04, "below_conduction_band_eV": 0.02, "kind": "shallow donor"}]}, "structure": {"origin_choice": 2, "cell": {"a": 3.858, "c": 15.749}, "sites": [["Sr", "2c", 0.25, 0.25, 0.1843], ["Sr", "2c", 0.25, 0.25, 0.4133], ["Cu", "2a", 0.75, 0.25, 0], ["Ga", "2c", 0.25, 0.25, 0.6884], ["O", "2c", 0.25, 0.25, 0.5693], ["O", "4f", 0.75, 0.25, 0.2884], ["S", "2c", 0.25, 0.25, 0.9099]], "relaxed_in": "r²SCAN", "starting_structure": "a calculated one from the Materials Project"}, "ground_state": {"method": "r²SCAN", "program": "our DFT code", "energy_above_hull_meV_per_atom": 15, "magnetic_order": "none"}, "notes_on_the_results": {"notes": ["VASP then ran HSE06 on two of the defect's structures and on the perfect cell, with the atoms held. Those are the states that were stable in r²SCAN or might become so, and the hybrid hasn't tested any other charge. The valence-band top is the perfect cell's highest level, moved by r²SCAN's step from its k-point to the true top, and the gap of 2.1 eV is HSE06's by our DFT code.", "As the Fermi level rises through the gap, the defect's charge goes from +1 to 0. (+1/0) is shallow: no deeper state of its electron was found, and a hydrogen-like model with a calculated band mass of 0.31 free-electron masses binds it by roughly 0.019 eV. No negative state was found to be stable in the gap.", "Counting from the valence-band top, the study from r²SCAN's energies, in the same gap, has (+1/0) shallow, about 0.019 eV from the conduction-band bottom by a hydrogen-like model.", "At a charge of +1, it has 4 S at 2.39 Å and 4 Cu at 2.83 Å, where Cu had 4 S at 2.39 Å and 4 Cu at 2.73 Å.", "In HSE06 some of the charge is in a band at a charge of 0, so that state is left out.", "At a charge of −1 the extra electrons spread widely from each of the search's usual starting structures that settled in PBEsol, whose conduction band lies too low. So four distorted starting structures were relaxed again at a k-point where that band lies 1.00 eV higher. None gave a settled structure with those electrons localised in the gap. A DX centre isn't ruled out.", "These further numbers aren't settled. A state at a charge of 0 isn't counted, since some of the charge is in a band. If it is counted, then by HSE06's own states, at +1 and 0, (+1/0) lies 0.32 eV inside the conduction band. The energy of so spread an electron depends on the cell. At its one k-point, the perfect crystal's lowest empty level lies 0.50 eV above the conduction-band bottom, and the electron gains up to 0.07 eV by exchange with itself."], "on_the_method": {"known_error": "Twenty donors' levels were 0.13 eV from measured ones on average, but the eight deeper than 0.1 eV were 0.3 off and the worst 1.2."}}, "run_times": {"this_property": ["Our DFT code, r²SCAN single point (16 atoms, 36 k-points): 10 s on 4 vCPUs (AMD EPYC).", "Our DFT code, HSE06 single point (16 atoms, 98 k-points): 77 s on 16 vCPUs (AMD EPYC).", "Our DFT code, r²SCAN single point with band energies (16 atoms, 98 k-points, bands at 4 k-points): 14 s on 4 vCPUs (AMD EPYC).", "Our DFT code, r²SCAN DFPT Γ-point phonons, permittivity and Born charges with their ground state (16 atoms, 98 k-points, further k-points of its own for the field's response): 64 s on 16 vCPUs (AMD EPYC).", "pydefect, finite-size charge corrections, 11 runs: 2 to 4 s each on 4 vCPUs, summing to 34 s.", "Its runs, timed or not, include those on the perfect crystal, and the semilocal search for the defect's structures."]}}